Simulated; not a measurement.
{"formula": "ScMg2SnC", "space_group": "P4/mmm", "property": "electric field gradients and quadrupole couplings", "method": {"name": "r²SCAN", "program": "dft", "known_error": "In our tests on 74 crystals, 83 quadrupole couplings of various elements lay typically 10% from the measured ones, and within 25% four times in five, though small ones can be far off."}, "notes": ["The gradients are for atoms at rest. Vzz is the tensor's principal value of largest size. A coupling is the size of eQVzz/h, for the isotope's tabulated quadrupole moment Q (Stone, IAEA, INDC(NDS)-0833, 2021).", "Spin–orbit coupling is left out, which can move the gradients at and beside Sn. In our tests it moved some heavy elements' by next to nothing, and Bi's in Bi₂Se₃ by over half."], "caution": "Some of these results are doubtful; see the notes after them.", "values": {"sites": {"Sc": {"Vzz_1e21_V_per_m2": -11.2, "asymmetry": 0.0, "Vzz_axis": "along c (towards a neighbouring C)", "isotope": "45Sc", "quadrupole_coupling_size_MHz": 59.3, "highest_NQR_line_MHz": 12.7}, "Mg": {"Vzz_1e21_V_per_m2": -3.91, "asymmetry": 0.23, "isotope": "25Mg", "quadrupole_coupling_size_MHz": 18.8, "highest_NQR_line_MHz": 5.59}, "Sn": {"Vzz_1e21_V_per_m2": 10.7, "asymmetry": 0.0}, "C": {"Vzz_1e21_V_per_m2": -1.85, "asymmetry": 0.0}}}, "structure": {"cell": {"a": 4.428, "c": 4.535}, "sites": [["Sc", "1a", 0, 0, 0], ["Mg", "2e", 0, 0.5, 0.5], ["Sn", "1c", 0.5, 0.5, 0], ["C", "1b", 0, 0, 0.5]], "relaxed_in": "r²SCAN", "starting_structure": "a calculated one from the Alexandria database"}, "ground_state": {"method": "r²SCAN", "program": "dft", "energy_above_hull_meV_per_atom": 98, "magnetic_order": "none"}, "notes_on_the_results": {"notes": ["At Mg, Sn and C, a coarser mesh of k-points may change the gradient by up to a quarter, or by 0.04 × 10²¹ V/m² where it is small."]}, "run_times": {"this_property": ["r²SCAN single point with electric field gradients, 2 runs (5 atoms): 24 s (2,000 k-points) and 40 s (4,356 k-points) on 4 vCPUs (Intel Xeon)."]}}